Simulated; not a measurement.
{"property": "hyperfine couplings of a paramagnetic defect, as ESR and ENDOR would see them", "host": "wurtzite AlN", "formula": "AlN", "defect": "Be on a site of Al next to S on a site of N", "symbol": "Be_Al–S_N", "charge": 1, "spin_S": "1/2", "method": "Every coupling is calculated by DFT, and not measured, in the plane-wave PAW program VASP 6.6.1 (a patched build), with the tensors as in Szász, Hornos, Marsman and Gali (Phys. Rev. B 88, 075202). Each is under its method's name: the screened hybrid HSE06; DD-PBE0, an unscreened hybrid with a share of 1/ε∞ = 0.236 of exact exchange (with ε∞ from r²SCAN in our DFT code); the meta-GGA r²SCAN; or the GGA PBEsol. With less exact exchange a trapped carrier tends to spread further. The cell has 160 sites, on r²SCAN's lattice from our DFT code, with the Γ point alone, a cutoff of 400 eV and the PAW files Al_GW, Be_sv, N and S_GW. The starting structure and the spin came from an earlier search over sites, shapes and spins, in r²SCAN and HSE06 in our DFT code. HSE06 relaxed it at that spin, aiming at forces under 0.05 eV/Å. Each method was then made self-consistent at that one structure and spin, from HSE06's orbitals. To show the one k-point's error, which is probably smaller in the hybrids, PBEsol was also run on a 2×2×2 Monkhorst–Pack mesh. The contact term includes VASP's perturbative term for the core's polarisation at N, which VASP finds with a GGA's potential in every method. It leaves out the frozen core's polarisation at Al and S. The calculation is scalar-relativistic, with no spin–orbit coupling, and so has no g shift and no orbital term. It has no vibrations either. Nuclear spins, moments and abundances are from EasySpin's table, after Stone (IAEA INDC(NDS)-0658 and 0650).", "lab_check": "For nuclei other than transition-metal guests' own, the method passed its check against 73 measured couplings of 45 centres: HSE06's median error in a coupling's size was 7%, with 65 within 30%. DD-PBE0's was 7%, r²SCAN's 10% and PBEsol's 19%. HSE06's median error in 16 measured quadrupole couplings' sizes was 8%, and 58 of 71 centres had the point group of their source's model. Signs weren't checked, and many of the measured values were read from abstracts or from others' tables. Another 8 measured centres have no finished calculation.", "known_error": "In tests in HSE06 on a few centres, the largest coupling of the atom with the most spin changed by up to 7% in a cell twice as large (5 centres, in SiC, AlN, Si₃N₄ and HfO₂), by up to 3% with a higher cutoff and finer grids (9 centres), and by under 1% when relaxed further (10). In the first two of those tests, weaker couplings changed by up to 11% and 6%. All of those were at the Γ point. For five more centres in smaller cells of InGaZnO₄, In₂O₃ and ZnO, three of them at a mean-value point, the higher cutoff and finer grids changed none by over 4%. In narrower gaps the spin reaches further, and the errors are larger: for Se⁺ in Si, in PBEsol, 512 sites on a mesh changed the nearest Si's coupling by about 20%, and a weaker one by over a factor of two. Each PAW file was tested on a few small radicals or free ions, against all-electron X2C in PySCF in the same functional, with the coupling's operator by our own code. Each isotope below has VASP's error in a for the worst test with s-like spin, and for the worst with pure p or d spin, whose a comes from polarisation alone, where there was such a test. Those errors are percentages of the all-electron HSE06 value, and a positive one lies on the side away from zero. With p or d spin, much of r²SCAN's and PBEsol's difference from HSE06 in a is this error in the core's treatment, so b and the atoms' spins compare the functionals more fairly. The field gradients weren't tested in that way. Quadrupole couplings of B, Zn, Ga, Ge and In may be somewhat off. Searching 61 defects again, with three times the random moves, found a lower state at 7 of their 183 stable charges (4%).", "definitions": "Couplings are for H = S·A·I, with the state's whole spin S, and include the sign of the isotope's magnetic moment. The isotropic part a is the contact term. The axial part b is half of the dipolar principal value of largest size, so an axial tensor has a + 2b along its axis and a − b across it. At g = 2, 28.0 MHz splits a line by 1 mT. Vzz is the electric field gradient's principal value of largest size, and η is |Vxx − Vyy|/|Vzz|. In the methods other than HSE06, b and Vzz are from the principal values whose axes lie nearest to HSE06's. An atom's spin is the net spin, in electrons, of all the space that is nearer to it than to any other atom, so a vacancy's is shared among its neighbours. The parts by angular momentum are those within its PAW sphere, which misses much of a diffuse orbital and can take in some of a neighbour's. Places are in Å from the defect's middle. They and the axes are in the Cartesian frame of the primitive cell below. A small v is a vacancy.", "notes": ["The quadrupole coupling of Al may be somewhat too small, through its PAW file.", "The quadrupole coupling of Be may be somewhat too large, through its PAW file.", "In r²SCAN the a of Be is a little rough. "], "structure_in_HSE06": {"in_words": "One S lies on a 4-fold site of N, with 1 Be at 2.04 Å and 3 Al at 2.21 to 2.30 Å. One Be lies 0.52 Å from a 4-fold site of Al, with 2 N at 1.63 Å and 1 S at 2.04 Å. Those two atoms are 2.04 Å apart.", "atoms_as_element_x_y_z_spin": ["S 0.00 1.02 -0.09 0.03", "Be 0.00 -1.02 0.09 0.01", "N 1.52 -1.56 -0.17 0.02", "N -1.52 -1.56 -0.17 0.02", "Al 1.77 2.19 0.53 0.00", "Al -1.77 2.19 0.53 0.00", "Al 0.00 1.16 -2.38 0.01", "N 0.00 -0.61 2.56 0.75"]}, "spin_on_all_atoms_by_element": {"HSE06": {"Al": 0.01, "Be": 0.01, "N": 0.95, "S": 0.04}, "DD-PBE0": {"Al": 0.01, "Be": 0.01, "N": 0.94, "S": 0.04}, "r²SCAN": {"Al": 0.01, "Be": 0.01, "N": 0.95, "S": 0.04}, "PBEsol": {"Al": 0.03, "Be": 0.01, "N": 0.92, "S": 0.04}, "PBEsol on the mesh": {"Al": 0.03, "Be": 0.01, "N": 0.92, "S": 0.05}}, "isotopes": {"³³S": {"I": "3/2", "γ/2π_MHz/T": 3.272, "Q_barn": -0.0678, "natural_abundance_percent": 0.76, "tests_on_radicals": {"with s-like spin": {"all_electron_a_in_HSE06_MHz": 230, "VASP's_error_percent": {"HSE06": 1, "r²SCAN": -3, "PBEsol": 3}}, "with pure p spin": {"all_electron_a_in_HSE06_MHz": 34.3, "VASP's_error_percent": {"HSE06": -1, "r²SCAN": -18, "PBEsol": 18}}, "VASP's_error_in_b_in_HSE06_percent": 0}}, "⁹Be": {"I": "3/2", "γ/2π_MHz/T": -5.983, "Q_barn": 0.0529, "natural_abundance_percent": 100.0, "tests_on_radicals": {"with s-like spin": {"all_electron_a_in_HSE06_MHz": -180, "VASP's_error_percent": {"HSE06": 0, "r²SCAN": -8, "PBEsol": 1}}, "VASP's_error_in_b_in_HSE06_percent": -4}}, "¹⁴N": {"I": "1", "γ/2π_MHz/T": 3.078, "Q_barn": 0.02044, "natural_abundance_percent": 99.632, "tests_on_radicals": {"with s-like spin": {"all_electron_a_in_HSE06_MHz": 127, "VASP's_error_percent": {"HSE06": 2, "r²SCAN": 13, "PBEsol": 5}}, "with pure p spin": {"all_electron_a_in_HSE06_MHz": 26.2, "VASP's_error_percent": {"HSE06": 6, "r²SCAN": 67, "PBEsol": 22}}, "VASP's_error_in_b_in_HSE06_percent": 3}}, "²⁷Al": {"I": "5/2", "γ/2π_MHz/T": 11.103, "Q_barn": 0.1466, "natural_abundance_percent": 100.0, "tests_on_radicals": {"with s-like spin": {"all_electron_a_in_HSE06_MHz": 640, "VASP's_error_percent": {"HSE06": -1, "r²SCAN": -5, "PBEsol": 0}}, "with pure p spin": {"all_electron_a_in_HSE06_MHz": -118, "VASP's_error_percent": {"HSE06": 4, "r²SCAN": 11, "PBEsol": -4}}, "VASP's_error_in_b_in_HSE06_percent": 0}}}, "about_the_shells": "No symmetry was imposed on the runs. The approximate point group has those of the crystal's operations that keep the nearby atoms within 0.07 Å (0.2 Å in a flexible network, if its bonds match), and the main spins and their couplings within 15%, in HSE06 or on a mesh if one was run. Spins and tensors are averaged over it, since the supercell and its k-point often have less symmetry than the defect. Where they split like nuclei by more than that, the group found is too low. A shell is the nuclei of one element that lie about as far from the defect's middle and whose principal values match within about 5% of the largest, by symmetry or by chance. Its values are their mean, and its place, neighbours and axis are those of one of them. Only the defect's own atoms, those with the most spin and the most strongly coupled are given, and none that lies nearly as close to the defect's image in the next cell. The values are for one frozen structure, whose spin can be gathered on fewer atoms than ESR finds. A real centre that hops or tunnels between like distortions shows their average, and one on another of the host's sites may differ.", "approximate_point_group": "Cs", "shells": [{"nucleus": "³³S", "count": 1, "role": "the defect's own", "place_Å": "0.00 1.02 -0.09", "from_the_nearest_atom_with_the_most_spin_Å": 3.11, "neighbours": "1 Be at 2.04 Å and 3 Al at 2.21 to 2.30 Å", "spin_on_each_atom": {"HSE06": 0.035, "DD-PBE0": 0.035, "r²SCAN": 0.037, "PBEsol": 0.044, "PBEsol on the mesh": 0.046}, "spin_in_its_sphere_in_HSE06": {"s": 0.002, "p": 0.025, "d": 0.001}, "isotropic_a_MHz": {"HSE06": 7.97, "DD-PBE0": 7.82, "r²SCAN": 8.91, "PBEsol": 5.4, "PBEsol on the mesh": 6.11}, "axial_b_MHz": {"HSE06": 4.21, "DD-PBE0": 4.23, "r²SCAN": 4.41, "PBEsol": 5.12, "PBEsol on the mesh": 5.29}, "principal_values_in_HSE06_MHz": [16.4, 3.8, 3.72], "axis_of_b_in_HSE06": "0.00 -0.61 0.80", "quadrupole_coupling_eQVzz/h_MHz": {"HSE06": -2.39, "DD-PBE0": -2.39, "r²SCAN": -2.51, "PBEsol": -3.17, "PBEsol on the mesh": -3.24}, "η_in_HSE06": 0.89}, {"nucleus": "⁹Be", "count": 1, "role": "the defect's own", "place_Å": "0.00 -1.02 0.09", "from_the_nearest_atom_with_the_most_spin_Å": 2.5, "neighbours": "2 N at 1.63 Å and 1 S at 2.04 Å", "spin_on_each_atom": {"HSE06": 0.011, "DD-PBE0": 0.011, "r²SCAN": 0.007, "PBEsol": 0.01, "PBEsol on the mesh": 0.011}, "spin_in_its_sphere_in_HSE06": {"s": -0.001, "p": -0.001}, "isotropic_a_MHz": {"HSE06": 1.74, "DD-PBE0": 1.71, "r²SCAN": 2.36, "PBEsol": 0.06, "PBEsol on the mesh": 0.06}, "axial_b_MHz": {"HSE06": -0.67, "DD-PBE0": -0.66, "r²SCAN": -0.59, "PBEsol": -0.47, "PBEsol on the mesh": -0.49}, "principal_values_in_HSE06_MHz": [2.43, 2.39, 0.41], "axis_of_b_in_HSE06": "0.00 0.14 0.99", "quadrupole_coupling_eQVzz/h_MHz": {"HSE06": -2.16, "DD-PBE0": -2.15, "r²SCAN": -2.07, "PBEsol": -2.02, "PBEsol on the mesh": -2.01}, "η_in_HSE06": 0.75}, {"nucleus": "¹⁴N", "count": 1, "role": "the one with the most spin in HSE06", "place_Å": "0.00 -0.61 2.56", "neighbours": "3 Al at 1.90 Å", "spin_on_each_atom": {"HSE06": 0.752, "DD-PBE0": 0.75, "r²SCAN": 0.711, "PBEsol": 0.577, "PBEsol on the mesh": 0.592}, "spin_in_its_sphere_in_HSE06": {"s": 0.018, "p": 0.482}, "isotropic_a_MHz": {"HSE06": 22.3, "DD-PBE0": 21.8, "r²SCAN": 42.4, "PBEsol": 14.8, "PBEsol on the mesh": 15.5}, "core's_part_of_a_in_HSE06_MHz": -34.7, "axial_b_MHz": {"HSE06": 34.9, "DD-PBE0": 34.8, "r²SCAN": 33.7, "PBEsol": 26.6, "PBEsol on the mesh": 27.3}, "principal_values_in_HSE06_MHz": [92.1, -12.6, -12.6], "axis_of_b_in_HSE06": "0.00 -0.05 1.00", "quadrupole_coupling_eQVzz/h_MHz": {"HSE06": 5.67, "DD-PBE0": 5.66, "r²SCAN": 5.34, "PBEsol": 4.37, "PBEsol on the mesh": 4.47}, "η_in_HSE06": 0.04}, {"nucleus": "²⁷Al", "count": 2, "place_Å": "1.60 -1.55 2.92", "from_the_nearest_atom_with_the_most_spin_Å": 1.9, "neighbours": "4 N at 1.87 to 1.90 Å", "spin_on_each_atom": {"HSE06": -0.001, "DD-PBE0": -0.001, "r²SCAN": -0.003, "PBEsol": 0.001, "PBEsol on the mesh": 0.001}, "spin_in_its_sphere_in_HSE06": {"s": -0.003, "p": -0.005, "d": 0.004}, "isotropic_a_MHz": {"HSE06": -27.1, "DD-PBE0": -27.0, "r²SCAN": -26.8, "PBEsol": -20.5, "PBEsol on the mesh": -21.0}, "axial_b_MHz": {"HSE06": 1.22, "DD-PBE0": 1.22, "r²SCAN": 0.93, "PBEsol": 0.86, "PBEsol on the mesh": 0.92}, "principal_values_in_HSE06_MHz": [-28.8, -28.0, -24.7], "axis_of_b_in_HSE06": "0.88 -0.48 0.05", "quadrupole_coupling_eQVzz/h_MHz": {"HSE06": 4.92, "DD-PBE0": 4.93, "r²SCAN": 4.65, "PBEsol": 4.52, "PBEsol on the mesh": 4.52}, "η_in_HSE06": 0.33}, {"nucleus": "²⁷Al", "count": 1, "place_Å": "0.00 1.25 2.94", "from_the_nearest_atom_with_the_most_spin_Å": 1.9, "neighbours": "4 N at 1.89 to 1.90 Å", "spin_on_each_atom": {"HSE06": -0.004, "DD-PBE0": -0.004, "r²SCAN": -0.005, "PBEsol": -0.001, "PBEsol on the mesh": -0.001}, "spin_in_its_sphere_in_HSE06": {"s": -0.003, "p": -0.005, "d": 0.003}, "isotropic_a_MHz": {"HSE06": -27.0, "DD-PBE0": -26.8, "r²SCAN": -26.7, "PBEsol": -20.3, "PBEsol on the mesh": -20.0}, "axial_b_MHz": {"HSE06": 0.83, "DD-PBE0": 0.83, "r²SCAN": 0.57, "PBEsol": 0.6, "PBEsol on the mesh": 0.64}, "principal_values_in_HSE06_MHz": [-28.2, -27.5, -25.4], "axis_of_b_in_HSE06": "0.00 1.00 0.00", "quadrupole_coupling_eQVzz/h_MHz": {"HSE06": 3.36, "DD-PBE0": 3.35, "r²SCAN": 3.15, "PBEsol": 2.96, "PBEsol on the mesh": 2.99}, "η_in_HSE06": 0.28}, {"nucleus": "¹⁴N", "count": 2, "place_Å": "1.56 -1.52 4.82", "from_the_nearest_atom_with_the_most_spin_Å": 2.89, "neighbours": "4 Al at 1.89 to 1.90 Å", "spin_on_each_atom": {"HSE06": 0.045, "DD-PBE0": 0.045, "r²SCAN": 0.051, "PBEsol": 0.057, "PBEsol on the mesh": 0.059}, "spin_in_its_sphere_in_HSE06": {"s": 0.002, "p": 0.033}, "isotropic_a_MHz": {"HSE06": 3.7, "DD-PBE0": 3.63, "r²SCAN": 4.66, "PBEsol": 2.5, "PBEsol on the mesh": 2.3}, "core's_part_of_a_in_HSE06_MHz": -2.44, "axial_b_MHz": {"HSE06": 2.6, "DD-PBE0": 2.62, "r²SCAN": 2.9, "PBEsol": 3.04, "PBEsol on the mesh": 3.11}, "principal_values_in_HSE06_MHz": [8.9, 1.12, 1.07], "axis_of_b_in_HSE06": "0.51 -0.29 0.81", "quadrupole_coupling_eQVzz/h_MHz": {"HSE06": 0.24, "DD-PBE0": 0.24, "r²SCAN": 0.27, "PBEsol": 0.32, "PBEsol on the mesh": 0.31}, "η_in_HSE06": 0.36}, {"nucleus": "²⁷Al", "count": 1, "place_Å": "0.00 -0.62 5.41", "from_the_nearest_atom_with_the_most_spin_Å": 2.85, "neighbours": "4 N at 1.89 to 1.90 Å", "spin_on_each_atom": {"HSE06": -0.003, "DD-PBE0": -0.003, "r²SCAN": -0.003, "PBEsol": -0.002, "PBEsol on the mesh": -0.001}, "spin_in_its_sphere_in_HSE06": {"s": 0.001, "p": -0.002, "d": -0.001}, "isotropic_a_MHz": {"HSE06": 6.57, "DD-PBE0": 6.74, "r²SCAN": 6.96, "PBEsol": 7.01, "PBEsol on the mesh": 8.45}, "axial_b_MHz": {"HSE06": 0.41, "DD-PBE0": 0.41, "r²SCAN": 0.4, "PBEsol": 0.46, "PBEsol on the mesh": 0.48}, "principal_values_in_HSE06_MHz": [7.39, 6.16, 6.15], "axis_of_b_in_HSE06": "0.00 0.02 1.00", "quadrupole_coupling_eQVzz/h_MHz": {"HSE06": 1.3, "DD-PBE0": 1.3, "r²SCAN": 1.37, "PBEsol": 1.47, "PBEsol on the mesh": 1.43}, "η_in_HSE06": 0.11}, {"nucleus": "¹⁴N", "count": 1, "place_Å": "0.00 1.19 4.83", "from_the_nearest_atom_with_the_most_spin_Å": 2.89, "neighbours": "4 Al at 1.89 Å", "spin_on_each_atom": {"HSE06": 0.038, "DD-PBE0": 0.038, "r²SCAN": 0.043, "PBEsol": 0.05, "PBEsol on the mesh": 0.048}, "spin_in_its_sphere_in_HSE06": {"s": 0.002, "p": 0.028}, "isotropic_a_MHz": {"HSE06": 2.73, "DD-PBE0": 2.68, "r²SCAN": 3.54, "PBEsol": 1.67, "PBEsol on the mesh": 1.53}, "core's_part_of_a_in_HSE06_MHz": -2.06, "axial_b_MHz": {"HSE06": 2.22, "DD-PBE0": 2.23, "r²SCAN": 2.52, "PBEsol": 2.67, "PBEsol on the mesh": 2.59}, "principal_values_in_HSE06_MHz": [7.18, 0.53, 0.49], "axis_of_b_in_HSE06": "0.00 0.59 0.81", "quadrupole_coupling_eQVzz/h_MHz": {"HSE06": 0.17, "DD-PBE0": 0.17, "r²SCAN": 0.2, "PBEsol": 0.26, "PBEsol on the mesh": 0.21}, "η_in_HSE06": 0.76}], "agreement_between_methods": {"about": "Each is against HSE06. The overlap is 1 − Σ|s − s′|/Σ(|s| + |s′|) over all atoms, and is 1 where their spins are the same. The counts and the mean are over the shells above that have a principal value of 5 MHz or more in HSE06, and the mean is of the changes' sizes, in the principal value whose axis lies nearest to that of HSE06's largest. DD-PBE0 has nearly HSE06's share of exact exchange in this host, so their agreement is little test.", "DD-PBE0": {"overlap_of_the_atoms'_spins": 1.0, "shells_with_the_same_sign_of_a": "7 of 7", "same_strongest_shell": true, "mean_change_in_the_largest_principal_value_percent": 1}, "r²SCAN": {"overlap_of_the_atoms'_spins": 0.95, "shells_with_the_same_sign_of_a": "7 of 7", "same_strongest_shell": true, "mean_change_in_the_largest_principal_value_percent": 11}, "PBEsol": {"overlap_of_the_atoms'_spins": 0.83, "shells_with_the_same_sign_of_a": "7 of 7", "same_strongest_shell": true, "mean_change_in_the_largest_principal_value_percent": 14}}, "host_crystal": {"space_group": "P6_3mc", "primitive_cell_Å": ["3.1071 0.0000 0.0000", "-1.5536 2.6908 0.0000", "0.0000 0.0000 4.9789"], "supercell_matrix": [[-4, 0, 0], [1, -2, 2], [2, 5, 0]], "nearest_image_Å": 12.4}, "run_times": ["a rough start in PBEsol or PBEsol+U, an HSE06 relaxation, and the couplings in HSE06 and then in the three other methods, and in PBEsol on a mesh, in VASP (160 atoms): 5,535 s on 16 vCPUs (AMD EPYC)."]}